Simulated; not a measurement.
{"formula": "Ti4GaC2Se", "space_group": "P-6m2", "property": "optical response and colour of a metal", "method": {"name": "r²SCAN", "program": "dft", "known_error": "In our tests on 21 metals, its reflectance near 633 nm missed the measured one by 4 percentage points in the median, but by 19 to 28 in copper, TiN and AuAl₂, and in an earlier test by 38 in VN."}, "notes": ["The spectrum is that of independent particles, without local fields or spin–orbit coupling. The free electrons' damping isn't calculated, but taken as 0.1 eV. The transitions between bands are smeared by 0.1 eV, and their lifetimes, which would smooth peaks and dips, are left out.", "A reflectance is a flat surface's at normal incidence, and the colour is that of its mirror reflection in daylight. They and ε are means over polarisations. The film is free-standing and has that mean ε, and the sunlight is AM1.5G. The sphere is far smaller than the wavelength, and a value for a range is a mean over photon energy. The dip is the lowest clear local minimum from 390 to 750 nm, and its place is only rough.", "The lowest plasmon is taken as the first energy at which ε₁ rises through zero with an ε₂ under 2, or under 5 if that zero is sharp. The strongest peak of energy loss can lie far higher. Over 8 eV ε₁ often grazes zero, so the plasmon can be many eV wide, and another zero could have counted. Its energy hasn't been tested against measurement."], "values": {"unscreened_plasma_energy_of_free_electrons_eV": 3.07, "least_unscreened_plasma_energy_over_polarisations_eV": 2.3, "polarisation_of_plasmon_and_onset": "across c", "lowest_plasmon_eV": 20.19, "interband_onset_eV": null, "reflectance_percent": {"450 nm": 42, "550 nm": 48, "633 nm": 49, "650 nm": 49}, "permittivity_at_633_nm": {"ε1": 3.3, "ε2": 18}, "dip_in_reflectance": {"wavelength_nm": 420, "reflectance_percent": 39}, "interband_ε2": {"0.5 eV": 50, "0.75 eV": 47, "1 eV": 33, "1.25 eV": 29, "1.5 eV": 20, "2 eV": 18, "3 eV": 12, "5 eV": 13}, "colour_CIELAB": {"L*": 75, "a*": 0, "b*": 6, "C*": 6}, "sunlight_absorbed_by_an_opaque_piece_percent": 47, "daylight_through_a_10_nm_film_percent": 28, "width_of_hyperbolic_range_eV": 0.0, "absorption_of_a_small_sphere_in_water_um2_per_um3": {"400 to 700 nm": 15, "700 to 1350 nm": 5.5}, "mean_interband_ε2_from_800_to_2500_nm": 35}, "structure": {"cell": {"a": 3.167, "c": 12.475}, "sites": [["Ti", "2g", 0, 0, 0.3524], ["Ti", "2h", "1/3", "2/3", 0.1732], ["Ga", "1a", 0, 0, 0], ["C", "2i", "2/3", "1/3", 0.2615], ["Se", "1d", "1/3", "2/3", 0.5]], "relaxed_in": "r²SCAN", "starting_structure": "a calculated one from the Open Quantum Materials Database"}, "ground_state": {"method": "r²SCAN", "program": "dft", "energy_above_hull_meV_per_atom": 23, "magnetic_order": "none"}, "notes_on_the_results": {"notes": ["The free electrons' plasma energy is 3.07 eV (3.4 across c and 2.3 along c). The plasmon is given for light polarised across c, where the crystal conducts best. That polarisation's ε₁ first rises through zero at 0.45 eV, but with an ε₂ of 63 that is too damped to count as a plasmon. The lowest zero that is sharp, or has little loss, is the plasmon at 20.19 eV.", "Up to 8 eV, the mean ε₂ of the transitions between bands has local peaks of 49 at 0.6 eV and 14 at 5.3 eV. For light polarised across c, the ε₂ of the transitions between bands is already over 1 at 0.3 eV, the lowest energy that is looked at, so no onset is given. A clear window, in which it stays under 1 just above the plasmon, is looked for only where the plasmon lies under 5 eV.", "The absorption of a small sphere of it in water has no strong, clear peak between 0.5 and 5 eV, but rises to 38 μm² per μm³ by 5 eV. The sphere's plasmon needs ε₁ near −3.5 and a small ε₂.", "From 1.10 eV to 1.71 eV, ε₁ is negative for one polarisation and positive for another, and that is the widest of several such stretches. But to count as hyperbolic it has to be larger in size than ε₂ in both, and no such range is 0.05 eV wide. Within that stretch it comes nearest at 1.44 eV, where ε is −8.4 + 23i across c and 14 + 21i along c."]}, "run_times": {"this_property": ["r²SCAN single point with independent-particle optics (8 atoms, 784 k-points, 98 bands, k·p interpolation between the k-points): 71 s on 4 vCPUs (AMD EPYC)."]}}